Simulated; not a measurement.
{"formula": "LaBi3O4Cl4", "space_group": "Amm2", "property": "orbital make-up of the electronic states", "method": {"name": "r²SCAN, with Löwdin's projections of the states", "program": "our DFT code", "known_error": "In our tests on 61 crystals, our DFT code and VASP agreed within 0.05 eV on a centre and 1 point on a share nine times in ten, but another choice of orbitals often changes a share by 10 to 60% of itself, and typically moves a centre by 0.1 eV, or by 0.3 for an early metal's d and 0.7 for a metal's p."}, "notes": ["Our DFT code projects the states on free atoms' orbitals, made orthogonal by Löwdin's method, and our own script averages over energy, so counts and shares are approximate.", "A shell's centre is the mean energy of the middle 80% of its filled states, over all its element's atoms, and its marks are the means around their 10% and 90% points. Its count includes its share of the bonds, so a formally empty shell has one too.", "What a shell has below the lowest energy that is counted, as in the 2s bands of N, O and F, is left out, so its count can be short.", "Energies are from the valence-band top, and states are counted down to −12 eV, or −17 for Bi 6s. A shell may have gaps between its marks, so its centre is a mean and needn't be a level. Weight in a distant band can pull a mark far out, and the centre too.", "The shares of the highest filled and the lowest empty state are means over any states that are degenerate with them. Those within 0.3 eV can differ, since a flatter band nearby can outweigh that state.", "The rest of the states lies in shells that aren't named, such as most elements' outer s, or in no orbital, as between the atoms. Most metals' empty p shells aren't projected on, so their neighbours' counts and shares take in part of that weight.", "The d shell of La is wide enough to take in part of the neighbours' states, so its weight in the filled states can be too high.", "The f shell of La is empty in the free atom, so its count is mixed in from other states, and its weight in the filled states depends much on the projection.", "These states are calculated without spin–orbit coupling, which would split Bi 6p.", "The remaining notes are on the crystal's structure and ground state.", "With spin–orbit coupling a gap in r²SCAN is usually too narrow, so it needn't be nearer the real one than the gap without."], "structure": {"cell": {"a": 3.96, "b": 7.894, "c": 14.75}, "sites": [["La", "2a", 0, 0, 0], ["Bi", "2a", 0, 0, 0.4808], ["Bi", "4e", 0.5, 0.244, 0.8206], ["O", "2b", 0.5, 0, 0.402], ["O", "2b", 0.5, 0, 0.9033], ["O", "4d", 0, 0.2422, 0.4016], ["Cl", "2a", 0, 0, 0.2208], ["Cl", "2a", 0, 0, 0.7275], ["Cl", "4e", 0.5, 0.244, 0.0776]], "relaxed_in": "r²SCAN", "starting_structure": "a calculated one, made by putting other elements into a structure from the Materials Project or the Crystallography Open Database and relaxing it with the learned potential PET-OMat"}, "values": {"filled_shells": {"La 5d": {"electrons_per_atom": 1.2, "centre_eV": -2.35, "lower_mark_eV": -4.1, "upper_mark_eV": -1.0}, "La 4f": {"electrons_per_atom": 0.2, "centre_eV": -1.51, "lower_mark_eV": -3.4, "upper_mark_eV": -0.5}, "Bi 6s": {"electrons_per_atom": 1.8, "centre_eV": -8.01, "lower_mark_eV": -9.6, "upper_mark_eV": -0.8}, "Bi 6p": {"electrons_per_atom": 1.3, "centre_eV": -3.12, "lower_mark_eV": -4.4, "upper_mark_eV": -1.1}, "O 2p": {"electrons_per_atom": 4.9, "centre_eV": -2.15, "lower_mark_eV": -5.1, "upper_mark_eV": -0.6}, "Cl 3p": {"electrons_per_atom": 5.5, "centre_eV": -1.49, "lower_mark_eV": -3.1, "upper_mark_eV": -0.5}}, "shares_within_0.3_eV_of_the_valence_band_top_percent": {"Cl 3p": 41, "O 2p": 39, "Bi 6s": 14, "Bi 6p": 4, "La 4f": 1, "the rest": 1}, "shares_within_0.3_eV_of_the_conduction_band_bottom_percent": {"Bi 6p": 79, "Cl 3p": 2, "O 2p": 2, "Bi 6s": 1, "La 5d": 1, "the rest": 14}, "shares_of_the_highest_filled_state_percent": {"Cl 3p": 50, "O 2p": 30, "Bi 6s": 15, "Bi 6p": 3, "the rest": 1}, "shares_of_the_lowest_empty_state_percent": {"Bi 6p": 82, "Bi 6s": 2, "La 5d": 1, "O 2p": 1, "Cl 3p": 1, "the rest": 14}}, "ground_state": {"method": "r²SCAN", "program": "our DFT code", "energy_above_hull_meV_per_atom": 5, "magnetic_order": "none"}, "notes_on_the_results": {"notes": ["The remaining notes are on the crystal's structure and ground state.", "Without spin–orbit coupling, a wide gap in r²SCAN of an oxide of Bi is typically within about 10% of the measured edge of absorption."]}, "run_times": {"this_property": ["Our DFT code, r²SCAN single point with density of states (12 atoms, 112 k-points, 896-point k-mesh for the density of states): 32 s on 16 vCPUs (AMD EPYC)."]}}